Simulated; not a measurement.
{"formula": "NH4NiGa2(PO4)3·2H2O", "space_group": "C2/c", "property": "electronic permittivity and Born charges", "method": {"name": "HSE06 perturbation theory, with the ions held, on the structure from r²SCAN+U (U = 2.4 eV on Ni), in its magnetic order", "program": "dft", "known_error": "In our tests of HSE06 on 15 magnetic insulators, beside four in which it gave no value or didn't finish, the electronic permittivity was typically 6% from the measured one, and no crystal's mean error was much over 10%, except in two compounds of Eu, whose values were 20 and 51% too high, but no tested crystal was molecular or hydrogen-bonded."}, "notes": ["The indices and the reflectance, at normal incidence, hold well below the gap and above the vibrations, and the polarisability is by Clausius and Mossotti's relation. A single permittivity is a mean over directions, and the single index and the reflectance follow from the mean electronic permittivity. The principal indices are listed lowest first, and the birefringence is their spread.", "Tensors have x along a and y in the plane of a and b, and a Born tensor is that of the atom at its site's listed position, with a row for each direction of the field. An element's sites are numbered in the structure's order.", "The remaining notes are on the crystal's structure and ground state.", "In our tests on oxides of divalent Mn or Ni, the gap in r²SCAN with a U was mostly too narrow, by up to 1.8 eV.", "r²SCAN+U can choose the wrong magnetic order, or give one to a crystal that really has none."], "caution": "Some of these results are doubtful; see the notes after them.", "structure": {"cell": {"a": 13.309, "b": 10.105, "c": 8.89, "beta": 107.51}, "sites": [["N", "4e", 0, 0.127, 0.25], ["H", "8f", 0.0373, 0.1867, 0.3422], ["H", "8f", 0.0523, 0.0655, 0.2184], ["H", "8f", 0.1404, 0.2756, 0.0438], ["H", "8f", 0.1456, 0.1276, 0.9934], ["Ni", "4e", 0, 0.7754, 0.25], ["Ga", "8f", 0.171, 0.4261, 0.5683], ["P", "4e", 0, 0.5008, 0.25], ["P", "8f", 0.211, 0.1267, 0.6797], ["O", "8f", 0.0575, 0.4085, 0.3853], ["O", "8f", 0.073, 0.4012, 0.6994], ["O", "8f", 0.1001, 0.1011, 0.687], ["O", "8f", 0.0987, 0.2036, 0.9814], ["O", "8f", 0.2053, 0.4086, 0.1609], ["O", "8f", 0.2274, 0.0411, 0.5458], ["O", "8f", 0.2365, 0.2724, 0.657]], "relaxed_in": "r²SCAN+U (U = 2.4 eV on Ni)", "starting_structure": "a calculated one from the Materials Project"}, "values": {"electronic_permittivity": 2.57, "refractive_index": 1.6, "principal_refractive_indices": [1.586, 1.603, 1.619], "birefringence": 0.034, "reflectance_below_the_gap": 0.054, "electronic_polarisability_Å3_per_formula_unit": 23.4, "electronic_permittivity_tensor": [[2.56, 0, -0.02], [0, 2.62, 0], [-0.02, 0, 2.53]], "born_charges_e": [{"site": "N", "mean": -0.6, "tensor": [[-0.6, 0, 0.1], [0, -0.85, 0], [0.1, 0, -0.35]]}, {"site": "H1", "mean": 0.41, "tensor": [[0.33, 0.01, 0.02], [0.03, 0.51, 0.08], [0.01, 0.05, 0.38]]}, {"site": "H2", "mean": 0.56, "tensor": [[0.56, -0.36, -0.1], [-0.35, 0.8, 0.11], [-0.08, 0.08, 0.31]]}, {"site": "H3", "mean": 0.59, "tensor": [[0.37, 0.22, 0.12], [0.18, 0.77, 0.33], [0.13, 0.45, 0.64]]}, {"site": "H4", "mean": 0.54, "tensor": [[0.44, -0.21, -0.04], [-0.24, 0.78, -0.11], [0.01, -0.17, 0.4]]}, {"site": "Ni", "mean": 2.1, "tensor": [[2.24, 0, 0.03], [0, 2.17, 0], [0.05, 0, 1.9]]}, {"site": "Ga", "mean": 3.22, "tensor": [[3.34, 0.21, -0.41], [-0.33, 2.99, -0.12], [-0.35, 0.08, 3.33]]}, {"site": "P1", "mean": 3.47, "tensor": [[3.31, 0, 0.35], [0, 3.47, 0], [0, 0, 3.64]]}, {"site": "P2", "mean": 3.56, "tensor": [[3.66, -0.37, -0.06], [-0.21, 3.45, -0.34], [-0.12, -0.15, 3.57]]}, {"site": "O1", "mean": -1.71, "tensor": [[-1.41, 0.24, -0.58], [0.26, -1.43, 0.57], [-0.52, 0.55, -2.29]]}, {"site": "O2", "mean": -1.7, "tensor": [[-2.06, 0.27, 0.53], [0.2, -1.74, -0.05], [0.56, -0.15, -1.3]]}, {"site": "O3", "mean": -1.66, "tensor": [[-2.52, -0.05, 0.2], [0.11, -1.41, 0.02], [0.27, 0.03, -1.05]]}, {"site": "O4", "mean": -1.02, "tensor": [[-0.78, 0.01, -0.12], [0.06, -1.09, -0.05], [-0.16, -0.1, -1.2]]}, {"site": "O5", "mean": -1.81, "tensor": [[-1.44, 0.27, -0.51], [0.31, -1.73, 0.59], [-0.5, 0.41, -2.25]]}, {"site": "O6", "mean": -1.74, "tensor": [[-1.76, 0.19, 0.66], [0.2, -1.52, -0.43], [0.6, -0.45, -1.92]]}, {"site": "O7", "mean": -1.73, "tensor": [[-1.2, 0.09, 0.04], [-0.08, -2.78, 0.46], [0.09, 0.53, -1.21]]}]}, "ground_state": {"method": "r²SCAN+U", "program": "dft", "energy_above_hull_meV_per_atom": 0, "magnetic_order": "ferromagnetic", "kind_of_order_is_decided_in_this_method": false}, "notes_on_the_results": {"notes": ["The structure's stability wasn't tested in HSE06. In r²SCAN+U a vibration at Γ is imaginary, at 116i cm⁻¹.", "The remaining notes are on the crystal's structure and ground state.", "The magnetic order is undecided, since the lowest states are too close to rank with confidence.", "The gap depends on the order: in r²SCAN+U and on the same k-points, another state, with opposed spins and no net moment, has a gap that is 0.05 eV wider."]}, "run_times": {"this_property": ["HSE06 single point (58 atoms, 9 k-points, spin-polarised): 90 s on 16 vCPUs (Intel Xeon).", "HSE06 DFPT permittivity and Born charges with their ground state (58 atoms, 9 k-points, further k-points of its own for the field's response, spin-polarised): 13 min on 32 vCPUs (Intel Xeon).", "Together these used 7.4 vCPU-hours."]}}